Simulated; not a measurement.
{"formula": "VPd3", "space_group": "P6_3/mmc", "property": "magnetic ground state among collinear orders", "method": {"name": "r²SCAN", "program": "dft", "known_error": "On metals of V to Ni other than oxides and halides in our tests, it told rightly whether a magnet has a net moment or is an antiferromagnet in 82 of 96, made strong magnets' net moments 14% too large on average, and gave moments to 13 of 22 that have no magnetic order. Its competing phases and elements may have used any of our builds. Put on one zero, their energies agreed within 0.13 meV per atom in nine of ten, but about one magnetic run in fifty ended in another state."}, "notes": ["The moments are spins alone, and a site's is that within a sphere whose radius is about 0.4 of its atom's shortest bond.", "Plain r²SCAN's moments in the antiferromagnetic metals that we tested were about right where the measured ones are large, but 1 to 2 μB too high where those are about 2 μB or less. Plain r²SCAN also gives moments, small or large, to many metals that have no magnetic order."], "caution": "Some of these results are doubtful; see the notes after them.", "values": {"magnetic_order": "antiferromagnetic", "kind_of_order_is_decided_in_this_method": true, "net_moment_μB_per_formula_unit": 0.0, "site_moments_μB": {"V": [1.7, -1.7]}, "list_of_orders": [{"order": "the ground state's order (spins opposed in all of the V–V pairs at 3.87 Å and none at 5.48 Å)", "energy_meV_per_magnetic_atom": -57}, {"order": "spins opposed in half of the V–V pairs at 3.87 Å and none at 5.48 Å", "energy_meV_per_magnetic_atom": -46}, {"order": "spins opposed in half of the V–V pairs at 3.87 Å and 2/3 at 5.48 Å", "energy_meV_per_magnetic_atom": -5.9}, {"order": "parallel spins (1.3 μB on V)", "energy_meV_per_magnetic_atom": 0}]}, "structure": {"cell": {"a": 5.474, "c": 4.478}, "sites": [["V", "2c", "1/3", "2/3", 0.25], ["Pd", "6h", 0.8313, 0.6626, 0.25]], "relaxed_in": "r²SCAN", "starting_structure": "a calculated one from the Materials Project"}, "ground_state": {"method": "r²SCAN", "program": "dft", "energy_above_hull_meV_per_atom": 0}, "notes_on_the_results": {"notes": ["By their coarse meshes of k-points, the list's energies can be several meV off.", "Spins are opposed in all of the V–V pairs at 3.87 Å and in none at 4.48 Å. The spins form alternating (001) layers, 2.2 Å apart.", "This is the lowest state found from seven collinear starts. The list's distances and energies, per V, are from rougher runs with fewer k-points, on the structure relaxed from parallel spins. With the two compared states relaxed and with the full k-points, this state lies 58 meV per V below parallel spins. The list leaves out further states, from +8.9 up."]}}